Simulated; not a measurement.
{"formula": "Sr2LaSbO6", "space_group": "P2_1/c", "property": "surface energy and band edges", "of": {"face": "(0 0 1)", "terminations": ["O, with O at 0.08 Å and LaSb at 0.47 Å beneath it as cut", "O, with 2 Sr at 0.20 Å, O at 0.41 Å, 2 O at 1.88 Å, LaSb at 2.31 Å, 2 O at 2.74 Å, O at 4.22 Å, 2 Sr at 4.42 Å, O at 4.63 Å and O at 6.06 Å beneath it as cut"]}, "method": {"name": "r²SCAN on a slab, with HSE06 for the band edges that are marked so", "program": "dft", "known_error": "In our tests on ten faces, ionisation energies were on average 0.4 eV off in HSE06 and 0.8 in r²SCAN, and up to 1.1 and 1.7 too low (MgO), and seven faces' affinities 0.3 and 0.4 eV off on average, and up to 0.9 and 1.2; the surface energy is untested."}, "notes": ["The band edges are the crystal's own, and leave out the face's states in the gap, which either side may hold.", "The cut breaks 16.8 Sr–O (2.54 to 3.03 Å), 2.8 La–O (2.39 Å) and 2.8 Sb–O (2.00 Å) bonds per nm², for the two new faces together.", "The slab's two sides differ, so its energy and stress are their means, and any pair of numbers is in the order of the terminations.", "The slab is bare and stoichiometric. A learned potential (PET-OMat) chose its cut and starting positions, from which r²SCAN relaxed it, with its middle held. A reconstruction may have been missed.", "The values leave out spin–orbit coupling.", "The remaining notes are on the crystal's structure and ground state.", "The gap in r²SCAN is typically 20 to 30% too narrow, by our tests."], "caution": "Some of these results are doubtful; see the notes after them.", "values": {"mean_surface_energy_J_per_m2": 1.05, "ionisation_energy_eV": [5.4, 4.44], "electron_affinity_eV": [0.9, -0.05], "ionisation_energy_hse06_eV": [6.09, 5.18], "electron_affinity_hse06_eV": [0.57, -0.34], "filled_surface_states_above_valence_top_eV": 0.29, "empty_surface_states_below_conduction_bottom_eV": 1.09, "mean_tensile_surface_stress_averaged_over_directions_N_per_m": 0.8, "outer_atoms_move_out_from_slab_middle_A": [{"O": -0.07}, {"O": -0.11}]}, "structure": {"cell": {"a": 5.907, "b": 6.055, "c": 10.266, "beta": 124.69}, "sites": [["Sr", "4e", 0.2618, 0.0444, 0.7492], ["La", "2a", 0, 0, 0], ["Sb", "2d", 0.5, 0, 0.5], ["O", "4e", 0.1792, 0.0369, 0.2742], ["O", "4e", 0.2745, 0.6859, 0.0463], ["O", "4e", 0.3758, 0.229, 0.0557]], "relaxed_in": "r²SCAN", "starting_structure": "a calculated one from the Materials Project", "slab": {"atoms": 60, "thickness_A": 25.3, "surface_cell": {"a": 5.91, "b": 6.05, "gamma": 90.0}}}, "ground_state": {"method": "r²SCAN", "program": "dft", "energy_above_hull_meV_per_atom": 0, "magnetic_order": "none"}, "notes_on_the_results": {"notes": ["The lowest of the face's empty states lies only 1.03 eV under the lower of the two vacuum levels. If it's on that side, it may reach well outside the face.", "The remaining notes are on the crystal's structure and ground state.", "Learned potentials relaxed some other structures of this formula and put them higher, and DFT didn't calculate them, so one may still be lower."]}, "run_times": {"this_property": ["The learned potential PET-OMat, first guess at the structure, which DFT may not use (20 atoms): 11 s on 4 vCPUs (AMD EPYC).", "The learned potential PET-OMat, screening and relaxations of candidate slabs, 4 runs (at most 128 atoms): from 2.2 min (1 face) to 23 min (14 faces) on 16 vCPUs, summing to 31 min.", "r²SCAN relaxation in a fixed cell, 6 runs (cell with vacuum): from 31 s (40 atoms, 6 k-points, 7 steps) to 60 s (60 atoms, 6 k-points, 8 steps) on 16 vCPUs (AMD EPYC), summing to 4.5 min.", "r²SCAN single point, 8 runs (cell with vacuum): from 14 s (40 atoms, 6 k-points) to 56 s (60 atoms, 16 k-points) on 16 vCPUs (AMD EPYC), summing to 5.1 min.", "r²SCAN single point, 5 runs: from 20 s (20 atoms, 48 k-points) to 88 s (40 atoms, 6 k-points, cell with vacuum) on 4 vCPUs (AMD EPYC), summing to 3.7 min.", "r²SCAN single point with band energies, 3 runs (60 atoms, cell with vacuum): from 73 s (12 k-points, bands at 16 k-points) to 1.9 min (16 k-points, bands at 29 k-points) on 16 vCPUs (AMD EPYC), summing to 4.8 min.", "r²SCAN single point with band energies, 2 runs (20 atoms, 24 k-points, bands at 1 k-point): 15 to 20 s each on 4 vCPUs (AMD EPYC).", "HSE06 single point with band energies (20 atoms, 24 k-points, bands at 5 k-points): 33 s on 16 vCPUs (AMD EPYC).", "HSE06 single point, 3 runs (40 atoms, cell with vacuum): from 10 min (6 k-points) to 19 min (4 k-points) on 16 vCPUs (AMD EPYC), summing to 45 min.", "Together these used 25 vCPU-hours.", "These runs were for 3 cuts of its faces together."]}}